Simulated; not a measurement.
{"film": "amorphous In–Ga–Zn oxide (In:Ga:Zn = 3:2:1)", "defect": "one added H", "method": "Plane-wave PAW DFT in VASP 6.6.1, with the potentials In_d, Ga_d_GW, Zn, O and H, at 450 eV, in a periodic amorphous cell of about 72 metal atoms, made self-consistent at the one k-point (¼, ¼, ¼). Each run begins with a rough one in PBEsol, which in a charged cell gives a BRMIX warning, as it starts from neutral atoms. Every run is a single point at a structure that r²SCAN relaxed in our DFT code, in a cell that a learned potential had quenched. A defect's structure is a minimum from a search about one site. It needn't be the lowest there, nor its charge the stable one. The cell has one defect for about 100 O, and a uniform background cancels any charge. Its O are matched to the perfect film's by the least movement, which also names any vacant site, and a distance from the defect is from the nearest of that site and its H. r²SCAN and LAK are meta-GGAs, and HSE06 is a screened hybrid. A shift is a core electron's binding energy, as XPS sees it, less its element's mean in the perfect cell. An initial-state shift has no hole, and is that of the depth of r²SCAN's 1s level, for the metals too. A shift with the hole comes from the cost in total energy of taking an electron from one atom's O 1s, In 3d, Ga 2p or Zn 2p shell and out of the cell, while the valence electrons relax, without spin, and the atoms and the other core electrons are held. That cost less the 1s level's depth is set against its mean over eight O, or two atoms of that metal, drawn at random from the perfect cell, and the difference is added to the initial-state shift. A defect's cell is aligned with the perfect one on the levels of the half of the atoms that lie furthest from the defect. The atoms described are any hydroxyl's O, the nearest metal to any H on metal and, where electrons are trapped, the nearby metal or pair of metals whose spheres gain most s electrons in r²SCAN. Beside an H, those must also match the metals that hold the electrons in our DFT code. If that leaves no O or no metal, the most changed one is added, which is that within 4 Å whose 1s level the defect moves most, up or down. In, Ga and Zn count as bonded to O within 2.65, 2.35 and 2.5 Å, and to H within 2.45, 2.2 and 2.25, and H to O within 1.3.", "film's_making": "The film is modelled by 8 cubic, periodic and stoichiometric cells of 174 atoms, with no surface and no hydrogen of their own. A learned potential cooled each from a melt, at 10 K/ps from 1,900 to 700 K, at no pressure. r²SCAN relaxed the cells to zero pressure, though a cube keeps a shear stress of about 1 GPa, and aged them: it put a vacancy (neutral, and +2) or a proton at each O, or a hydride beside each metal atom, relaxed, undid that and relaxed again, and kept any form that was over 0.04 eV lower with no O–O or metal–metal bond. A wider search can still find lower ones. A sputtered or ALD film isn't made so, and its structure may differ.", "known_errors": "An initial-state shift can have the wrong sign beside a defect: in our first 450 or so defects, r²SCAN's hole added 0.4 to 1.0 eV at a hydroxyl, and took 0.3 to 1.0 eV from a metal with trapped electrons, 0.2 ± 0.1 from a hydride's metal and 0.1 ± 0.2 from an O beside a vacancy. Beside a charged defect that was alone, with no free carriers, the shifts would be roughly 0.2 eV higher for each positive charge and lower for each negative one, which can be 100% of them, and that isn't added. The few drawn atoms leave the zero of the shifts with a hole unsure by about 0.04 eV, or 8% of a shift of 0.5 eV. In five defects' cells, a cutoff of 600 eV or four k-points moved r²SCAN's shifts by at most 0.01 eV, or 2% of their mean size. Between gases, such shifts were within about 5% of those of PySCF with all electrons, though each metal had only two or three gases. No larger cell was tried, and no second code has repeated a film.", "lab_check": "Against hydroxyls' measured O 1s shifts in eight crystalline hydroxides and oxyhydroxides, r²SCAN's were 14% (0.16 eV) off on average, mostly too small, which passes our bar of 25%. LAK's and HSE06's were 12% off. In amorphous InGaZnO₄, ZnGa₂O₄ and ZnAl₂O₄, seven separations of O 1s from a metal's line, less the same in that metal's own oxide, were 92% (0.23 eV) off in r²SCAN, which misses that bar, though the sources themselves scatter by 0.1 to 0.3 eV. The shifts of metal–metal bonds in GaSe and InSe had the right sign and were 33% too small, but are too few for a test. No shift at a vacancy or a hydride was checked.", "series": "XPS shifts: added H atoms in amorphous In–Ga–Zn oxide (In:Ga:Zn = 3:2:1)", "cell": {"name": "cell 5, site 110", "atoms_with_no_defect": "In36 Ga24 Zn12 O102", "side_Å": 12.98, "film's_density_g/cm³": 6.15}, "charge": "−1", "hydrogen_is": "H on metal", "atoms_within_4_Å_of_the_defect_or_described_below,_by_their_numbers_in_this_cell,_xyz_in_Å": "H 174: 0.00 0.00 0.00; In 10: -0.97 1.36 -0.62; In 25: 1.43 -0.84 -1.40; O 100: -0.03 -2.17 0.42; O 81: 0.30 0.78 -2.36; O 145: 1.17 -0.06 2.33; O 78: -0.11 2.51 1.10; Zn 63: 1.66 1.63 1.49; O 110: 2.84 0.32 -0.40; O 84: -2.79 1.43 0.30; O 82: -2.41 0.15 -2.03; In 22: 1.60 -2.06 1.79; O 111: 0.00 -1.99 -2.52; Ga 51: -1.00 -0.35 -3.20; In 24: -1.75 -2.54 1.59; Zn 68: -0.60 -3.37 -1.06; O 87: -1.72 -0.93 3.06; O 72: 2.63 -2.54 -0.32; Ga 54: -0.08 -0.27 3.71; O 113: -0.93 3.31 -1.42; O 162: -3.49 -1.27 0.55; O 86: 2.46 2.95 0.19; Ga 59: -0.94 2.59 2.73; Ga 56: -3.49 -1.17 -1.29; In 31: -3.33 0.45 1.98", "about_this_form": ["This form came from a search for H on metal, which usually isn't the lowest at this charge: in r²SCAN a hydroxyl beside a metal–metal bond is often lower."], "atoms": [{"line": "O 1s of atom 81", "is": "the most changed O within 4 Å", "neighbours_(and_how_many_O_each_metal_has)": "Ga at 1.91 Å (5 O), In at 2.19 Å (6 O), In at 2.20 Å (5 O), In at 2.23 Å (5 O)", "from_the_defect_Å": 2.5, "in_the_perfect_film": "Ga at 1.95 Å (5 O), In at 2.07 Å (5 O), In at 2.14 Å (6 O), In at 2.56 Å (6 O)", "moved_from_there_Å": 0.39, "initial-state_shift_in_r²SCAN_eV": -0.5, "of_which_the_change_from_the_perfect_film_eV": -0.55, "shift_with_the_hole_eV": {"r²SCAN": -0.59, "LAK": -0.62, "HSE06": -0.6}}, {"line": "In 3d of atom 10", "is": "the nearest metal to an H on metal", "neighbours": "O at 2.04, 2.11, 2.23, 2.23 and 2.36 Å; H at 1.78 Å; nearest metal Ga at 3.09 Å", "from_the_defect_Å": 1.78, "in_the_perfect_film": "O at 2.00, 2.07, 2.09, 2.13 and 2.32 Å; nearest metal Ga at 3.08 Å", "moved_from_there_Å": 0.15, "initial-state_shift_in_r²SCAN_eV": -0.66, "of_which_the_change_from_the_perfect_film_eV": -0.48, "shift_with_the_hole_eV": {"r²SCAN": -0.79, "LAK": -0.84, "HSE06": -0.83}}], "other_atoms_within_4_Å": {"columns": "the atom (and its neighbours), its distance from the defect in Å, its initial-state shift in r²SCAN, and the change in that from the perfect film, in eV", "rows": ["In 25 (5 O and 1 H, was 6 O) 2.17 0.17 -0.07", "O 100 (In2Zn, was In3Zn) 2.21 -0.55 -0.38", "O 145 (InGaZn) 2.61 -0.56 0.02", "O 78 (In2GaZn, was InGaZn) 2.74 -0.41 -0.27", "Zn 63 (4 O) 2.76 -0.10 0.05", "O 110 (InGaZn) 2.88 -0.23 -0.16", "O 84 (In3) 3.15 -0.92 -0.31", "O 82 (InGa2Zn) 3.16 0.12 -0.18", "In 22 (6 O) 3.16 0.17 -0.21", "O 111 (In2GaZn) 3.22 0.20 -0.13", "Ga 51 (5 O) 3.37 0.01 -0.12", "In 24 (6 O) 3.47 -0.32 -0.22", "Zn 68 (6 O) 3.59 -0.19 -0.14", "O 87 (In3Ga, was In2Ga) 3.63 0.17 0.21", "O 72 (In3GaZn) 3.67 0.18 -0.31", "Ga 54 (4 O) 3.72 -0.14 0.03", "O 113 (In3Ga) 3.72 -0.32 -0.24", "O 162 (In3Ga) 3.75 0.08 -0.16", "O 86 (InGaZn) 3.85 -0.19 -0.19", "Ga 59 (4 O) 3.88 -0.20 -0.11", "Ga 56 (4 O) 3.90 -0.06 -0.08", "In 31 (6 O) 3.90 -0.31 0.00"]}, "initial-state_shifts_in_r²SCAN_of_the_cell's_102_O": {"mean_change_from_the_perfect_film_of_the_13_within_4_Å_eV": -0.2, "greatest_eV": {"here": 0.97, "at_the_same_sites_in_the_perfect_film": 0.63}, "number_over_+0.8_eV": {"here": 1, "at_the_same_sites_in_the_perfect_film": 0}}, "rough_addition_to_the_shifts_beside_the_defect_if_it_were_alone,_with_no_background_or_free_carriers,_as_a_point_charge_in_the_film's_calculated_static_permittivity_eV": -0.18, "mean_seconds_for_one_hole_on_16_vCPUs,_with_the_last_two_starting_from_r²SCAN's_orbitals": {"the start in PBEsol": 270, "r²SCAN": 475, "LAK": 508, "HSE06": 3235}, "run_times": ["r²SCAN ground state, with core levels and field gradients, in VASP, 2 runs (174 to 175 atoms): 596 to 831 s each on 16 vCPUs (AMD EPYC, Intel Xeon).", "single points with a core hole in r²SCAN, then LAK, then HSE06, in VASP, 2 runs (175 atoms): 4,078 to 4,900 s each on 16 vCPUs (AMD EPYC).", "LAK ground state, with core levels and field gradients, in VASP (175 atoms): 863 s on 16 vCPUs (AMD EPYC).", "HSE06 ground state, with core levels and field gradients, in VASP (175 atoms): 2,699 s on 16 vCPUs (AMD EPYC)."]}